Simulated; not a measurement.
{"formula": "OsCl4", "space_group": "Cmmm", "property": "infrared spectrum", "method": {"name": "r²SCAN+rVV10, from the harmonic vibrations at Γ and the Born charges, with those charges from Berry phases, and with the electronic permittivity in HSE06", "program": "dft", "known_error": "In our tests of r²SCAN on 200 measured infrared and Raman lines of 41 crystals, half of the frequencies were within 1.6% and nine in ten within 7%, soft ones worst, but no intensity was compared with a measurement; none of those tests was on a magnet."}, "notes": ["In our tests HSE06's electronic permittivity was 5% below the measured one in MnO, and 7 to 25% below PBEsol+U's in four oxides.", "By symmetry, the optical modes are 2Ag + 2B1g + B2g + B3g, seen in Raman spectra alone; and 2B1u + 2B2u + 2B3u, seen in infrared spectra alone.", "Only a few kinds of bond are examined in naming a mode's motion, so it may also stretch others.", "The lines are at their harmonic, transverse frequencies. Stability away from Γ wasn't calculated. Intensities are areas, averaged over directions and for a mole of the formula as it's written. A relative one has the largest as 100, and is null where symmetry forbids the line. Brackets give the direction of the field that is absorbed. Only the main shares of the kinetic energy are given.", "The values leave out spin–orbit coupling.", "The remaining notes are on the crystal's structure and ground state.", "Without a U, the gap in r²SCAN+rVV10 of a compound with moments on an open d shell can be several times too narrow.", "The magnetic orders were compared without spin–orbit coupling, which is strong on Os, and can change which is lowest.", "r²SCAN+rVV10 can choose the wrong magnetic order, or give one to a crystal that really has none."], "caution": "Some of these results are doubtful; see the notes after them.", "structure": {"cell": {"a": 7.949, "b": 8.169, "c": 3.585}, "sites": [["Os", "2a", 0, 0, 0], ["Cl", "4g", 0.2846, 0, 0], ["Cl", "4j", 0, 0.1911, 0.5]], "relaxed_in": "r²SCAN+rVV10", "starting_structure": "a calculated one from the Materials Project"}, "values": {"infrared_active_lines": 6, "strongest_line_cm-1": 359, "its_intensity_km_per_mol": 280, "total_intensity_km_per_mol": 587, "highest_polar_longitudinal_frequency_cm-1": 394, "lines": [{"frequency_cm-1": 26, "symmetry": "B1g", "relative_intensity": null, "raman_active": true, "kinetic_energy": "Cl 100%"}, {"frequency_cm-1": 129, "symmetry": "B2g", "relative_intensity": null, "raman_active": true, "kinetic_energy": "Cl 100%"}, {"frequency_cm-1": 139, "symmetry": "B1u (∥ c)", "relative_intensity": 17, "raman_active": false, "kinetic_energy": "Cl 75%, Os 25%"}, {"frequency_cm-1": 150, "symmetry": "B2u (∥ b)", "relative_intensity": 2, "raman_active": false, "kinetic_energy": "Cl 81%, Os 19%"}, {"frequency_cm-1": 196, "symmetry": "B1g", "relative_intensity": null, "raman_active": true, "kinetic_energy": "Cl 100%"}, {"frequency_cm-1": 197, "symmetry": "B3u (∥ a)", "relative_intensity": 0, "raman_active": false, "kinetic_energy": "Cl 82%, Os 18%"}, {"frequency_cm-1": 284, "symmetry": "B1u (∥ c)", "relative_intensity": 84, "raman_active": false, "kinetic_energy": "Cl 82%, Os 18%", "motion": "stretches Os–Cl"}, {"frequency_cm-1": 289, "symmetry": "B3g", "relative_intensity": null, "raman_active": true, "kinetic_energy": "Cl 100%", "motion": "stretches Os–Cl"}, {"frequency_cm-1": 296, "symmetry": "B2u (∥ b)", "relative_intensity": 5, "raman_active": false, "kinetic_energy": "Cl 77%, Os 23%", "motion": "stretches Os–Cl"}, {"frequency_cm-1": 307, "symmetry": "Ag", "relative_intensity": null, "raman_active": true, "kinetic_energy": "Cl 100%", "motion": "stretches Os–Cl"}, {"frequency_cm-1": 359, "symmetry": "B3u (∥ a)", "relative_intensity": 100, "raman_active": false, "kinetic_energy": "Cl 76%, Os 24%", "motion": "stretches Os–Cl"}, {"frequency_cm-1": 376, "symmetry": "Ag", "relative_intensity": null, "raman_active": true, "kinetic_energy": "Cl 100%", "motion": "stretches Os–Cl"}]}, "ground_state": {"method": "r²SCAN+rVV10", "program": "dft", "energy_above_hull_meV_per_atom": 0, "magnetic_order": "antiferromagnetic"}, "notes_on_the_results": {"notes": ["The second strongest line, at 284 cm⁻¹, is 84% as strong as the strongest, so a small error could make them change places.", "The Born charges, as means over directions and each element's atoms, are 3.19 for Os and −0.80 for Cl. A line's dipole needn't follow from the mean Born charges, since their principal values run from 1.29 to 4.41 for Os and from −1.93 to −0.01 for Cl.", "The remaining notes are on the crystal's structure and ground state.", "Learned potentials relaxed some other structures of this formula and put them higher, and DFT didn't calculate them, so one may still be lower.", "By the formula's charges, its Os has four 5d electrons, and in an octahedron spin–orbit coupling usually leaves such an ion with no moment (J = 0). So the real crystal may well have no moments on Os, and no order of them. In our tests K₂OsBr₆ and Ba₂YIrO₆ kept their moments even with the coupling, though both are really non-magnetic (Warzanowski et al., doi:10.1103/PhysRevB.108.125120, 2023; and Hammerath et al., arXiv:1707.06027, 2017)."]}, "run_times": {"this_property": ["r²SCAN+rVV10 finite-difference Γ-point phonons with their ground state (10 atoms, 108 k-points, spin-polarised): 79 s on 16 vCPUs (AMD EPYC).", "r²SCAN+rVV10 single point with Berry-phase polarisation, 9 runs (10 atoms, 275 k-points, spin-polarised): 6 to 26 s each on 16 vCPUs (AMD EPYC), summing to 2.4 min.", "HSE06 single point (10 atoms, 32 k-points, spin-polarised): 20 s on 16 vCPUs (AMD EPYC).", "HSE06 DFPT permittivity and Born charges with their ground state (10 atoms, 32 k-points, further k-points of its own for the field's response, spin-polarised): 1.8 min on 32 vCPUs (AMD EPYC).", "Together these used 2.0 vCPU-hours."]}}